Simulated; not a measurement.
{"series": "Core levels after a step on hydroxylated anatase TiO₂(001), with 4.7 terminal OH per nm²: a precursor of Al binds at O–H and loses Me as CH₄", "what_changes": "the rest of the precursor", "about": "These values are gathered from the members' own records, and the series may have further members that aren't given here. A pair of members is compared in the methods that have both. The methods disagree on it if two put it in opposite orders, each by more than any stated margin, and it's otherwise too close to tell if one is within that margin. Signs are counted likewise. A percentage is null where the mean size is within the margin. Agreement between methods doesn't show that they're right.", "quantities": [{"quantity": "Al 2p3/2 binding energy from the clean face's vacuum level, in eV", "methods_and_checks": ["Plane-wave PAW DFT in VASP 6.6.1, as the difference of total energies with and without a core hole, corrected on a surface for the hole's periodic images. Each functional takes the same structure, which r²SCAN+rVV10 in our DFT code relaxed, mostly from a learned potential's proposal. Each element's binding energies are tied to one measured line, so the functionals' agreement on their size shows little, and it's their changes between members that test them. The runs have a frozen core, and on our test molecules r²SCAN's 2p shifts of Al, Si, P and S were on average 6 to 7% larger than all-electron PySCF's, by up to 0.6 eV, and some metals' were off by as large a share or more. A small shift whose initial- and final-state parts nearly cancel can be off by a larger one. A member with unlike atoms of an element gives the sort that its note names. Unless the quantity names an element, that atom can be of another element from one member to the next, as the one that binds comes first. Outside metals each face has its own zero, its vacuum level, so a change of binding energy between faces includes that of their potentials, and spectra wouldn't show it as it stands. Members can differ in their site and coverage, and their own records have the known errors."], "members": [{"member": "AlMe₂(OiPr) monomer", "note": "2p3/2 of Al in C4H10AlO, bonded to O and C, and to 2 O of the surface; its sort is unchecked against measurements", "r²SCAN": 78.75, "HSE06": 78.74, "PBEsol": 78.62}, {"member": "AlMe₃ monomer", "note": "2p3/2 of Al in C2H6Al, bonded to 2 C, and to 2 O of the surface; its own record has a doubt; its sort is unchecked against measurements", "r²SCAN": 78.13, "HSE06": 78.1, "PBEsol": 78.01}], "agreement": {"margin": 0.1, "all methods": {"on_each_member's_sign": {"agree": 2, "disagree": 0}, "on_each_pair's_order": {"agree": 1, "disagree": 0}}, "HSE06 against r²SCAN": {"on_each_member's_sign": {"agree": 2, "disagree": 0}, "on_each_pair's_order": {"agree": 1, "disagree": 0}, "mean_difference": -0.02, "mean_absolute_difference_as_percent_of_the_mean_size": 0.0, "mean_absolute_difference_in_changes_between_members_as_percent_of_their_mean_size": 3.2}, "PBEsol against r²SCAN": {"on_each_member's_sign": {"agree": 2, "disagree": 0}, "on_each_pair's_order": {"agree": 1, "disagree": 0}, "mean_difference": -0.125, "mean_absolute_difference_as_percent_of_the_mean_size": 0.2, "mean_absolute_difference_in_changes_between_members_as_percent_of_their_mean_size": 1.6}}}, {"quantity": "C 1s binding energy from the clean face's vacuum level, in eV", "methods_and_checks": ["Plane-wave PAW DFT in VASP 6.6.1, as the difference of total energies with and without a core hole, corrected on a surface for the hole's periodic images. Each functional takes the same structure, which r²SCAN+rVV10 in our DFT code relaxed, mostly from a learned potential's proposal. Each element's binding energies are tied to one measured line, so the functionals' agreement on their size shows little, and it's their changes between members that test them. The runs have a frozen core, and on our test molecules r²SCAN's 2p shifts of Al, Si, P and S were on average 6 to 7% larger than all-electron PySCF's, by up to 0.6 eV, and some metals' were off by as large a share or more. A small shift whose initial- and final-state parts nearly cancel can be off by a larger one. A member with unlike atoms of an element gives the sort that its note names. Unless the quantity names an element, that atom can be of another element from one member to the next, as the one that binds comes first. Outside metals each face has its own zero, its vacuum level, so a change of binding energy between faces includes that of their potentials, and spectra wouldn't show it as it stands. Members can differ in their site and coverage, and their own records have the known errors."], "members": [{"member": "AlMe₂(OiPr) monomer", "note": "1s of C in C4H10AlO, bonded to H, O and 2 C; its sort is unchecked against measurements", "r²SCAN": 291.66, "HSE06": 291.73, "PBEsol": 291.67}, {"member": "AlMe₃ monomer", "note": "1s of C in C2H6Al, bonded to 3 H and Al; the mean of 1 at 288.02 and 1 at 288.36 in r²SCAN; its own record has a doubt; its sort is unchecked against measurements", "r²SCAN": 288.19, "HSE06": 288.24, "PBEsol": 288.27}], "agreement": {"margin": 0.1, "all methods": {"on_each_member's_sign": {"agree": 2, "disagree": 0}, "on_each_pair's_order": {"agree": 1, "disagree": 0}}, "HSE06 against r²SCAN": {"on_each_member's_sign": {"agree": 2, "disagree": 0}, "on_each_pair's_order": {"agree": 1, "disagree": 0}, "mean_difference": 0.06, "mean_absolute_difference_as_percent_of_the_mean_size": 0.0, "mean_absolute_difference_in_changes_between_members_as_percent_of_their_mean_size": 0.6}, "PBEsol against r²SCAN": {"on_each_member's_sign": {"agree": 2, "disagree": 0}, "on_each_pair's_order": {"agree": 1, "disagree": 0}, "mean_difference": 0.045, "mean_absolute_difference_as_percent_of_the_mean_size": 0.0, "mean_absolute_difference_in_changes_between_members_as_percent_of_their_mean_size": 2.0}}}, {"quantity": "shift from the substrate's own line, of a surface atom that the species has changed, in eV", "methods_and_checks": ["Plane-wave PAW DFT in VASP 6.6.1, as the difference of total energies with and without a core hole, corrected on a surface for the hole's periodic images. Each functional takes the same structure, which r²SCAN+rVV10 in our DFT code relaxed, mostly from a learned potential's proposal. Each element's binding energies are tied to one measured line, so the functionals' agreement on their size shows little, and it's their changes between members that test them. The runs have a frozen core, and on our test molecules r²SCAN's 2p shifts of Al, Si, P and S were on average 6 to 7% larger than all-electron PySCF's, by up to 0.6 eV, and some metals' were off by as large a share or more. A small shift whose initial- and final-state parts nearly cancel can be off by a larger one. A member with unlike atoms of an element gives the sort that its note names. Unless the quantity names an element, that atom can be of another element from one member to the next, as the one that binds comes first. Outside metals each face has its own zero, its vacuum level, so a change of binding energy between faces includes that of their potentials, and spectra wouldn't show it as it stands. Members can differ in their site and coverage, and their own records have the known errors."], "members": [{"member": "AlMe₂(OiPr) monomer", "note": "1s of surface O bonded to Ti, and to Al of the species; its sort is unchecked against measurements", "r²SCAN": -0.13, "HSE06": -0.22, "PBEsol": -0.11}, {"member": "AlMe₃ monomer", "note": "1s of surface O bonded to Ti, and to Al of the species; its own record has a doubt; its sort is unchecked against measurements", "r²SCAN": -0.05, "HSE06": -0.15, "PBEsol": -0.01}], "agreement": {"margin": 0.1, "all methods": {"on_each_member's_sign": {"agree": 1, "disagree": 0, "too_close_to_tell": 1}, "on_each_pair's_order": {"agree": 0, "disagree": 0, "too_close_to_tell": 1}}, "HSE06 against r²SCAN": {"on_each_member's_sign": {"agree": 1, "disagree": 0, "too_close_to_tell": 1}, "on_each_pair's_order": {"agree": 0, "disagree": 0, "too_close_to_tell": 1}, "mean_difference": -0.095, "mean_absolute_difference_as_percent_of_the_mean_size": null, "mean_absolute_difference_in_changes_between_members_as_percent_of_their_mean_size": null}, "PBEsol against r²SCAN": {"on_each_member's_sign": {"agree": 1, "disagree": 0, "too_close_to_tell": 1}, "on_each_pair's_order": {"agree": 0, "disagree": 0, "too_close_to_tell": 1}, "mean_difference": 0.03, "mean_absolute_difference_as_percent_of_the_mean_size": null, "mean_absolute_difference_in_changes_between_members_as_percent_of_their_mean_size": null}}}]}